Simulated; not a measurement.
{"property": "XPS core-level shifts at a defect", "host": "silicon", "formula": "Si", "space_group": "Fd-3m", "defect": "Pt on a site of Si next to an interstitial H", "symbol": "Pt_Si–H_i(-1)", "charge": -1, "series": ["Core-level shifts of the host's atoms around a guest on a site of Si next to an interstitial H in silicon"], "method": "Every value is calculated by DFT, and not measured, in the plane-wave PAW program VASP 6.6.1. The cell has 216 sites, on a lattice from r²SCAN in our DFT code, with one mean-value k-point, a cutoff of 320 eV and the PAW files H, Pt and Si_GW. The start is the lowest state of this charge in an earlier search of many sites, shapes and spins, in r²SCAN and HSE06. Its relaxation is in the meta-GGA r²SCAN, as a closed shell. That state's bonds, charges and core levels are used to choose at most three atoms, within 5.5 Å of the defect. On that structure, r²SCAN, the screened hybrid HSE06 and the GGA PBEsol give each one's binding energy as the difference of two total energies (ΔSCF), without and with a whole core hole. Its electron leaves the cell, the valence electrons relax, and the atoms and the other core electrons are held. The hole has no spin, and there is no spin–orbit coupling. Such an energy holds a constant of the PAW file, so only its shift is given, from a reference in the same supercell. Our own code aligns each cell with the perfect one by its far atoms' core levels, and takes out the potential of a charged defect's images, as Kumagai and Oba's point charges (Phys. Rev. B 89, 195205) in the crystal's calculated static permittivity. The warm-ups start from neutral atoms' density, which in a charged cell draws a harmless warning from VASP's mixer (BRMIX).", "definitions": "A positive shift is to a higher binding energy. It's that between two peaks of one sample, with one Fermi level, in the limit of few defects. A defect that moves the Fermi level also moves all the peaks together, which isn't counted. A charged defect's own potential is counted, with no screening by free carriers or by a nearby defect of the other sign. The initial-state part is from the Kohn–Sham core level in the ground state, and the screening part is the rest, which is negative where the electrons screen the hole better than at the reference. The final state is the one that an SCF with a closed shell reached, and there are no satellites, widths or intensities. Few atoms lie beside a dilute defect, so a shift doesn't show that its peak could be seen. A small v is a vacancy.", "lab_check": "This method missed its lab check, whose mark was a mean miss of 25%. On 36 shifts of a host's atom with one or two known bonds changed, r²SCAN's mean miss was 0.63 eV, or 56% of the measured shifts' mean size (59% in HSE06 and 52% in PBEsol). Of the 34 that were measured at 0.3 eV or more, it gave 33 the right sign and 1 almost no shift, but it gave the smaller shift of Si–H in silicon the wrong sign. All are lines of O, C, Si, Ge or As, so no metal's line was checked, and none was measured at a lone defect in a bulk crystal. They are of the same bond at a surface, at an interface or in a film, where its strain, screening and charge differ. Our shift was too large in 13 of the 14 where our defect was charged (mostly O–H), and too small in 15 of the 22 where it was neutral. On 6 shifts between two forms of a guest, mostly in heavily doped or implanted samples, r²SCAN's mean miss was 2.55 eV (89%), with every sign right. Most of that miss is from two shifts in SiO₂ between forms of opposite charge, which it made about 2.5 times too large.", "known_error": "In our tests in r²SCAN, a cell about twice as large moved 35 shifts at 16 charged defects by a mean 0.02 eV (1.5% of their mean size) and at most 0.08, and 12 shifts at 6 neutral ones by a mean 0.04 eV (6%) and at most 0.15, at a deep defect in silicon. A cutoff of 600 eV with harder PAW files for the light elements moved 20 shifts by a mean 0.01 eV (0.7%). Like atoms' core levels in the perfect cells differ by up to 0.04 eV, and mostly by under 0.01, so a shift of under 0.1 eV means little. Searching 61 defects again, with three times the random moves, found a lower state at 7 of their 183 stable charges (4%).", "notes": ["In the search for starts, another spin was too close to this closed shell to tell which is lower.", "H has no core level.", "Of the reference Pt_Si(0): In the search for starts, another spin was too close to this closed shell to tell which is lower.", "With one k-point, atoms that should be alike beside a deep defect in silicon can differ in their places and shifts, and the most shifted of them is the one given. ", "In our tests on a few gas molecules, the frozen core of this PAW file for Si made Si 2p shifts about 10% larger than all-electron ΔSCF's in PySCF with bonds to F or Cl, and about 20% with bonds to O."], "lines": [{"line": "Pt 4f", "atom": "Pt1", "which": "the defect's own Pt", "neighbours_in_r²SCAN": "1 H at 1.62 Å and 4 Si at 2.34 to 2.37 Å", "against": "the line of Pt_Si(0) in the same crystal", "no_value": {"r²SCAN": "Its reference gave no value. With the core hole, the far atoms feel about half of the usual charge or less, by a rough test of ours. So unless a filled defect level is only polarised, the valence band may have given the defect much of an electron, leaving a hole spread over the cell, whose energy this cell can't give."}}, {"line": "Si 2p", "atom": "Si5", "which": "the Si whose bonds the defect changes most, or one of several such, which is on or near a site of its own, 2.4 Å from the nearest part of the defect", "neighbours_in_r²SCAN": "3 Si at 2.32 to 2.34 Å and 1 Pt at 2.36 Å", "against": "the line of Si in the perfect crystal", "shift_eV": {"r²SCAN": -0.79, "HSE06": -0.81, "PBEsol": -0.72}, "agreement_between_methods": "The three methods agree on the sign. They span 0.09 eV, or 12% of their mean size.", "parts_in_r²SCAN_eV": {"initial_state": -0.72, "screening": -0.07}, "alignment_and_images_included_in_r²SCAN_eV": -0.2, "reference_sites_in_r²SCAN": [{"neighbours": "4 Si at 2.36 Å"}]}], "structure_in_r²SCAN": {"shape": "One Pt lies on a 4-fold site of Si, with 1 H at 1.62 Å and 4 Si at 2.34 to 2.37 Å. One H lies between the sites, with 1 Pt at 1.62 Å and 6 Si at 2.36 to 2.75 Å. Those two atoms are 1.62 Å apart.", "largest_force_eV_per_Å": 0.03, "triplet_above_the_closed_shell_at_this_structure_and_k_point_eV": 0.37, "nearest_and_most_shifted_atoms": {"columns": "atom, x, y and z (Å from the defect's middle), and initial-state shift (eV; Pt 4f and Si 2p) from its own site in the perfect crystal, or for one of the defect's own atoms from its reference", "rows": ["Pt1 -0.496 -0.486 -0.415 -0.22", "H2 0.496 0.486 0.415 –", "Si3 0.608 -1.922 1.067 -0.13", "Si4 -1.941 0.630 1.051 -0.09", "Si5 0.792 0.828 -1.897 -0.72", "Si6 -1.917 -1.885 -1.705 -0.72", "Si7 2.124 2.151 -0.492 -0.44", "Si8 2.086 -0.617 2.340 -0.34", "Si9 -0.638 2.105 2.333 -0.33", "Si10 3.418 0.760 0.930 -0.24", "Si11 0.737 3.445 0.930 -0.24", "Si12 0.740 0.763 3.697 -0.27", "Si13 1.994 -3.239 -0.394 -0.15", "Si14 -3.265 2.020 -0.398 -0.16", "Si15 2.122 -0.576 -3.191 -0.38", "Si16 -0.604 2.153 -3.198 -0.40", "Si17 -3.323 -3.298 -0.441 -0.43", "Si18 -3.380 -0.633 2.364 -0.40", "Si19 -0.656 -3.363 2.372 -0.41"]}, "references": {"Pt_Si(0)": "One Pt lies on a 4-fold site of Si, with 4 Si at 2.33 to 2.35 Å."}, "primitive_cell_Å": ["0.0000 2.7221 -2.7221", "-2.7221 -2.7221 0.0000", "0.0000 2.7221 2.7221"], "supercell_matrix": [[-3, -6, -3], [-3, 0, 3], [-3, 0, -3]], "nearest_image_Å": 16.3}, "run_times": ["r²SCAN relaxation in VASP, with core levels and a triplet's single point, 2 runs (216 to 217 atoms): 749 to 1,308 s each on 16 vCPUs (AMD EPYC, Intel Xeon).", "r²SCAN relaxation of the perfect cell in VASP, with core levels and Bader charges (216 atoms): 466 s on 16 vCPUs (AMD EPYC).", "r²SCAN single point in VASP, and its Bader charges in critic2 (216 atoms): 447 s on 16 vCPUs (Intel Xeon).", "r²SCAN single points without a core hole and with each, in VASP, from a semilocal warm-up, 3 runs (216 to 217 atoms): 386 to 981 s each on 16 vCPUs (AMD EPYC, Intel Xeon).", "HSE06 single point without a core hole, in VASP, from a semilocal warm-up, 2 runs (216 to 217 atoms): 1,251 to 1,488 s each on 16 vCPUs (AMD EPYC).", "HSE06 single point with a core hole, in VASP, from a semilocal warm-up, 2 runs (216 to 217 atoms): 870 to 1,477 s each on 16 vCPUs (AMD EPYC).", "PBEsol single points without a core hole and with each, in VASP, from a semilocal warm-up, 2 runs (216 to 217 atoms): 297 to 643 s each on 16 vCPUs (AMD EPYC).", "PBEsol single point without a core hole, in VASP, from a semilocal warm-up (216 atoms): 156 s on 16 vCPUs (AMD EPYC)."]}